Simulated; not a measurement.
{"material": "PtSTe on WTe₂", "family": "stacked monolayers of transition-metal dichalcogenides", "design": {"first": "WTe2", "second": "PtSTe"}, "what": "The band offsets of one monolayer on another. The barrier for an electron is the second sheet's conduction edge less the first's, and for a hole the first's valence edge less the second's. Where a sheet's two faces are of different elements, the one named last faces the other sheet. A polar sheet's free structure may be given either way up. No sheet's stability was tested. Structures are Cartesian, in Å.", "method": "Each free sheet is relaxed in r²SCAN+rVV10 within its structure type, after a rough relaxation in PBEsol. Its band edges against the vacuum are HSE06's, with r²SCAN's shift by spin–orbit coupling. A slightly strained common cell, relaxed in r²SCAN+rVV10, adds the dipole that joining makes. It stands for a twisted or incommensurate stack, on which the spacing and binding depend. The sheets' mixing of states and screening of each other are left out, as are excitons, and an alloy is one ordered cell. All is in VASP, without spin polarisation.", "check_against_measurements": {"summary": "Five measured barriers for electrons, all between dichalcogenides of Mo, W or Pt, were missed by 0.07 eV on average, and the difference between two that share a sheet by 0.13 eV, against 0.29 for predicting no change. Three are differences of excitons' energies that neglect their binding, so are probably too small (Baranowski 2017, Catanzaro 2023, Zhao 2024), one is converted from a valence offset (Li 2021, with Goryca 2019's gaps), and the only one from tunnelling spectra was missed by 0.26 eV (Zhang 2025). No polar sheet, no sheet of Zr, Hf or Pd, and no gap or binding energy was checked.", "properties": {"barrier for electrons": {"bar": "missed, with only five measured junctions and four independent changes, where it asks for six of each (their error in a change was 0.13 eV, against 0.29 for predicting none)", "least_change_taken_as_resolved": "0.3 eV"}}, "failed": {"barrier for holes": "an error in a change of 1.12 eV, against a bar of 0.35 and 1.07 for predicting no change, mostly through three doubtful measurements among nine"}}, "warnings": ["This is the prismatic form of WTe₂. The monolayer that is grown has the distorted 1T′ structure instead, with a far smaller gap (Tang et al., arXiv:1703.03151)."], "caution": "Some of these results are doubtful; see the notes after them.", "first": {"name": "WTe2", "formula": "WTe2", "structure_type": "trigonal prisms, like MoS₂", "edges_against_the_facing_vacuum_eV": {"r2SCAN": {"valence": -4.834, "conduction": -3.668}, "HSE06": {"valence": -4.999, "conduction": -3.532}, "HSE06_with_spin_orbit_shift": {"valence": -4.718, "conduction": -3.578}}, "edges_in_this_cell's_zone": ["K", "K"], "gap_eV": 1.139, "least_direct_gap_eV": 1.139, "vacuum_rise_from_far_to_facing_side_eV": -0.0, "before_relaxing": {"symbols": ["Te", "W", "Te"], "cell": [[3.6025, 0.0, 0.0], [-1.80125, 3.119857, 0.0], [0.0, 0.0, 17.598054]], "positions": [[-0.0, 2.079904, 7.0], [0.0, 0.0, 8.799027], [-0.0, 2.079904, 10.598054]]}, "relaxed": {"symbols": ["Te", "W", "Te"], "cell": [[3.541878, 0.0, 0.0], [-1.770939, 3.067357, 0.0], [0.0, 0.0, 17.598324]], "positions": [[-0.0, 2.044904, 7.0], [-0.0, 0.0, 8.799162], [-0.0, 2.044904, 10.598324]]}}, "second": {"name": "PtSTe", "formula": "PtTeS", "structure_type": "octahedra, like CdI₂", "edges_against_the_facing_vacuum_eV": {"r2SCAN": {"valence": -4.989, "conduction": -3.911}, "HSE06": {"valence": -5.158, "conduction": -3.717}, "HSE06_with_spin_orbit_shift": {"valence": -4.976, "conduction": -3.746}}, "edges_in_this_cell's_zone": ["Γ", "K"], "gap_eV": 1.23, "least_direct_gap_eV": 1.786, "vacuum_rise_from_far_to_facing_side_eV": -1.621, "before_relaxing": {"symbols": ["S", "Pt", "Te"], "cell": [[3.4463, 0.0, 0.0], [-1.72315, 2.984583, 0.0], [0.0, 0.0, 17.243592]], "positions": [[-0.0, 1.989722, 7.0], [0.0, 0.0, 8.359818], [1.72315, 0.994861, 10.243592]]}, "relaxed": {"symbols": ["S", "Pt", "Te"], "cell": [[3.755893, 0.0, 0.0], [-1.877947, 3.252699, 0.0], [0.0, 0.0, 16.6527]], "positions": [[-0.0, 2.168466, 7.0], [-0.0, 0.0, 8.208981], [1.877947, 1.084233, 9.6527]]}}, "alignment": "type II, with electrons in PtSTe and holes in WTe₂, 0.99 eV apart", "barriers_from_first_into_second_eV": {"electron": -0.149, "hole": 0.24}, "stack": {"principal_strains": [[0.0095, 0.0095], [-0.0092, -0.0092]], "spacing_A": 3.885, "rigid_binding_meV_per_A2": 15.72, "rise_of_second_sheet_by_the_dipole_eV": 0.019, "before_relaxing": {"symbols": ["Te", "W", "Te", "Te", "W", "Te", "Te", "W", "Te", "Te", "W", "Te", "Te", "W", "Te", "Te", "W", "Te", "Te", "W", "Te", "Te", "W", "Te", "Te", "W", "Te", "Te", "W", "Te", "Te", "W", "Te", "Te", "W", "Te", "Te", "W", "Te", "S", "Pt", "Te", "S", "Pt", "Te", "S", "Pt", "Te", "S", "Pt", "Te", "S", "Pt", "Te", "S", "Pt", "Te", "S", "Pt", "Te", "S", "Pt", "Te", "S", "Pt", "Te", "S", "Pt", "Te", "S", "Pt", "Te", "S", "Pt", "Te"], "cell": [[12.89117, 0.0, 0.0], [6.445584, 11.164081, 0.0], [0.0, 0.0, 23.833024]], "positions": [[11.403725, 8.874014, 7.0], [9.916283, 10.305306, 8.799162], [11.403725, 8.874014, 10.598324], [14.874425, 8.015238, 7.0], [13.386983, 9.44653, 8.799162], [14.874425, 8.015238, 10.598324], [5.453955, 7.156463, 7.0], [16.857682, 8.587755, 8.799162], [5.453955, 7.156463, 10.598324], [8.924655, 6.297687, 7.0], [7.437212, 7.728979, 8.799162], [8.924655, 6.297687, 10.598324], [12.395354, 5.438912, 7.0], [10.907912, 6.870204, 8.799162], [12.395354, 5.438912, 10.598324], [2.974884, 4.580136, 7.0], [14.378612, 6.011428, 8.799162], [2.974884, 4.580136, 10.598324], [6.445584, 3.721361, 7.0], [4.958142, 5.152653, 8.799162], [6.445584, 3.721361, 10.598324], [9.916283, 2.862585, 7.0], [8.428841, 4.293877, 8.799162], [9.916283, 2.862585, 10.598324], [13.386983, 2.00381, 7.0], [11.899541, 3.435102, 8.799162], [13.386983, 2.00381, 10.598324], [3.966513, 1.145034, 7.0], [2.479071, 2.576326, 8.799162], [3.966513, 1.145034, 10.598324], [7.437213, 0.286259, 7.0], [5.94977, 1.717551, 8.799162], [7.437213, 0.286259, 10.598324], [17.353496, 10.591565, 7.0], [9.42047, 0.858775, 8.799162], [17.353496, 10.591565, 10.598324], [7.933026, 9.732789, 7.0], [0.0, 0.0, 8.799162], [7.933026, 9.732789, 10.598324], [15.349697, 7.612721, 16.833024], [16.423961, 9.473401, 15.624043], [14.275432, 9.473401, 14.180324], [12.126905, 5.752041, 16.833024], [13.201169, 7.612721, 15.624043], [11.05264, 7.612721, 14.180324], [12.126905, 2.03068, 16.833024], [13.201169, 3.89136, 15.624043], [11.05264, 3.891361, 14.180324], [8.904112, 7.612721, 16.833024], [9.978376, 9.473401, 15.624043], [7.829847, 9.473401, 14.180324], [8.904112, 3.891361, 16.833024], [9.978377, 5.752041, 15.624043], [7.829848, 5.752041, 14.180324], [8.904113, 0.17, 16.833024], [9.978377, 2.03068, 15.624043], [7.829848, 2.030681, 14.180324], [5.68132, 5.752041, 16.833024], [6.755584, 7.612721, 15.624043], [4.607055, 7.612721, 14.180324], [5.68132, 2.03068, 16.833024], [6.755584, 3.89136, 15.624043], [4.607056, 3.891361, 14.180324], [12.126904, 9.473401, 16.833024], [6.755585, 0.17, 15.624043], [4.607056, 0.17, 14.180324], [2.458528, 3.891361, 16.833024], [3.532792, 5.752041, 15.624043], [14.275432, 5.752041, 14.180324], [2.458528, 0.17, 16.833024], [3.532792, 2.03068, 15.624043], [1.384263, 2.030681, 14.180324], [5.681319, 9.473401, 16.833024], [0.31, 0.17, 15.624043], [11.052641, 0.17, 14.180324]]}, "relaxed": {"symbols": ["Te", "W", "Te", "Te", "W", "Te", "Te", "W", "Te", "Te", "W", "Te", "Te", "W", "Te", "Te", "W", "Te", "Te", "W", "Te", "Te", "W", "Te", "Te", "W", "Te", "Te", "W", "Te", "Te", "W", "Te", "Te", "W", "Te", "Te", "W", "Te", "S", "Pt", "Te", "S", "Pt", "Te", "S", "Pt", "Te", "S", "Pt", "Te", "S", "Pt", "Te", "S", "Pt", "Te", "S", "Pt", "Te", "S", "Pt", "Te", "S", "Pt", "Te", "S", "Pt", "Te", "S", "Pt", "Te", "S", "Pt", "Te"], "cell": [[12.89117, 0.0, 0.0], [6.445584, 11.164081, 0.0], [0.0, 0.0, 24.152492]], "positions": [[11.404041, 8.874353, 7.002053], [9.917791, 10.307547, 8.786453], [11.405294, 8.879204, 10.576371], [14.87375, 8.014917, 7.0024], [13.387957, 9.44661, 8.79026], [14.87584, 8.011295, 10.578804], [5.453785, 7.155686, 7.001272], [16.856935, 8.58466, 8.786957], [5.459501, 7.153617, 10.571918], [8.924799, 6.297369, 7.001873], [7.438712, 7.727941, 8.785919], [8.930118, 6.301063, 10.575534], [12.394892, 5.439251, 7.002611], [10.909231, 6.871607, 8.789497], [12.393975, 5.439992, 10.580208], [2.974607, 4.580309, 7.002445], [14.377871, 6.010695, 8.790178], [2.972356, 4.580379, 10.579493], [6.445482, 3.721286, 7.003009], [4.957819, 5.151304, 8.790232], [6.446976, 3.722133, 10.580704], [9.915282, 2.862691, 7.002421], [8.42931, 4.294122, 8.791123], [9.913957, 2.859892, 10.578476], [13.386136, 2.004391, 7.001055], [11.897051, 3.436653, 8.788553], [13.379708, 2.004056, 10.570678], [3.966599, 1.145965, 7.001813], [2.477236, 2.577977, 8.788147], [3.962092, 1.150547, 10.574855], [7.436609, 0.286557, 7.002718], [5.949607, 1.718032, 8.791436], [7.436001, 0.284508, 10.580165], [17.3525, 10.591303, 7.000829], [9.418533, 0.858282, 8.789048], [17.351848, 10.584706, 10.569023], [7.932966, 9.733079, 7.0], [-0.001995, 0.000347, 8.784964], [7.933927, 9.735876, 10.563958], [15.351255, 7.612066, 17.150438], [16.423228, 9.474737, 15.92909], [14.273688, 9.477067, 14.457612], [12.1267, 5.75214, 17.15025], [13.201582, 7.612566, 15.925143], [11.050441, 7.607738, 14.459111], [12.128548, 2.031095, 17.151472], [13.202017, 3.892634, 15.927118], [11.053357, 3.89213, 14.457906], [8.905294, 7.610698, 17.151371], [9.98046, 9.472533, 15.929707], [7.828834, 9.470464, 14.470712], [8.904225, 3.891284, 17.152224], [9.977856, 5.751219, 15.928551], [7.824999, 5.748318, 14.46055], [8.904047, 0.171985, 17.152338], [9.978111, 2.032723, 15.929083], [7.829123, 2.0324, 14.456813], [5.680084, 5.75043, 17.1523], [6.754244, 7.611431, 15.930387], [4.601679, 7.615006, 14.463405], [5.684351, 2.029169, 17.152492], [6.755336, 3.890966, 15.929531], [4.608946, 3.890291, 14.457401], [12.129307, 9.473064, 17.15113], [6.756643, 0.16968, 15.929515], [4.611042, 0.167236, 14.461026], [2.460649, 3.890406, 17.150961], [3.531793, 5.750887, 15.928344], [14.276491, 5.752947, 14.455568], [2.460314, 0.169912, 17.151844], [3.534711, 2.030362, 15.929048], [1.390742, 2.030915, 14.464287], [5.681936, 9.473353, 17.151669], [0.310231, 0.170517, 15.931678], [11.052636, 0.17685, 14.465944]]}}, "notes_on_the_results": {"warnings": ["One barrier is too near zero for this method to settle the type of alignment."]}, "run_times": ["r²SCAN+rVV10 relaxation of a free sheet in VASP, on 9×9 k-points (3 atoms): 290 s on 16 vCPUs (Intel Xeon).", "r²SCAN and HSE06 bands of a free sheet in VASP, on 18×18 k-points (3 atoms): 364 s on 16 vCPUs (AMD EPYC).", "r²SCAN bands of a free sheet with spin–orbit coupling in VASP, on 36×36 k-points (3 atoms): 452 s on 16 vCPUs (AMD EPYC).", "r²SCAN+rVV10 relaxation of a free sheet in VASP, on 8×8 k-points (3 atoms): 341 s on 16 vCPUs (Intel Xeon).", "r²SCAN and HSE06 bands of a free sheet in VASP, on 12×12 k-points (3 atoms): 122 s on 16 vCPUs (AMD EPYC).", "r²SCAN bands of a free sheet with spin–orbit coupling in VASP, on 24×24 k-points (3 atoms): 206 s on 16 vCPUs (Intel Xeon).", "r²SCAN+rVV10 search for the stack's spacing in VASP, on 2×2 k-points (75 atoms): 5,597 s on 60 vCPUs (Intel Xeon).", "r²SCAN+rVV10 relaxation of the stack in VASP, on 2×2 k-points (75 atoms): 1,062 s on 60 vCPUs (Intel Xeon).", "r²SCAN+rVV10 energy and dipole of the stack in VASP, on 2×2 k-points (75 atoms): 461 s on 60 vCPUs (Intel Xeon).", "r²SCAN+rVV10 energy and dipole of the stack's lower sheet in VASP, on 2×2 k-points (39 atoms): 343 s on 60 vCPUs (Intel Xeon).", "r²SCAN+rVV10 energy and dipole of the stack's upper sheet in VASP, on 2×2 k-points (36 atoms): 632 s on 60 vCPUs (AMD EPYC)."]}